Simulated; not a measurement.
{"formula": "Sc3MgPd2", "space_group": "P4/mmm", "property": "plasma frequency and Fermi velocity", "method": {"name": "r²SCAN", "program": "The DFT code and BoltzTraP2 26.3.1", "known_error": "In our tests on 28 metals, its plasma frequencies missed the measured ones by 13% in the median and were mostly too high, most of all in the magnets Fe and FeSn, at 1.7 and 2.6 times the measured."}, "notes": ["BoltzTraP2 interpolated the bands from 1050 irreducible k-points. The sums over the Fermi surface are at 300 K, without spin–orbit coupling. The plasma frequency is Drude's, unscreened. All electrons are taken to have one mean free path λ, which isn't calculated. Correlations that make electrons heavier are left out."], "values": {"plasma_frequency_eV": 4.57, "rms_fermi_velocity_1e5_m_per_s": 4.93, "resistivity_times_mean_free_path_1e-16_ohm_m2": 12.1, "lowest_plasma_frequency_eV": 3.43, "highest_plasma_frequency_eV": 5.04, "resistivity_times_mean_free_path_along_best_axis_1e-16_ohm_m2": 10.2, "resistivity_times_mean_free_path_along_worst_axis_1e-16_ohm_m2": 19.5}, "structure": {"cell": {"a": 3.376, "c": 10.292}, "sites": [["Sc", "1a", 0, 0, 0], ["Sc", "2g", 0, 0, 0.3055], ["Mg", "1d", 0.5, 0.5, 0.5], ["Pd", "2h", 0.5, 0.5, 0.1574]], "relaxed_in": "r²SCAN", "starting_structure": "a calculated one from the Alexandria database"}, "ground_state": {"method": "r²SCAN", "program": "dft", "energy_above_hull_meV_per_atom": 26, "magnetic_order": "none"}, "notes_on_the_results": {"notes": ["The plasma frequency is 5.04 eV in the ab plane and 3.43 along c, with a root mean square of 4.57. On their own k-mesh, these sums have 0.64 states per eV and atom at the Fermi level.", "The resistivity times λ is 10.2 × 10⁻¹⁶ Ω m² in the ab plane and 19.5 along c, with a harmonic mean of 12.1."]}, "run_times": {"this_property": ["r²SCAN single point with band energies, 2 runs (6 atoms, 384 k-points): 13 s (bands at 72 k-points) and 15 s (bands at 180 k-points) on 4 vCPUs (AMD EPYC).", "r²SCAN single point with band energies, 5 runs (6 atoms, 384 k-points): from 7 s (bands at 320 k-points) to 11 s (bands at 1,050 k-points) on 16 vCPUs (AMD EPYC), summing to 42 s.", "BoltzTraP2, band interpolation and Boltzmann transport, 4 runs (6 atoms, 6 bands): from 6 s (72 irreducible k-points) to 15 s (1,050 irreducible k-points) on 4 vCPUs (AMD EPYC), summing to 37 s.", "Together these used 16 vCPU-minutes."]}}